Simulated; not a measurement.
{"layers_of": "H", "formula": "H", "series": "Only the coverage changes.", "face": "Mo(110)", "about": "Part of a network of reactions for the thermal atomic layer deposition of Mo on itself. The slab was cut from the crystal at rev-vdW-DF2's lattice (a = 3.149 Å), and is 6.7 Å thick, with its lowest 50% of atoms held. In rev-vdW-DF2's tests of this slab with Cl, CO and an adatom, a finer k-mesh than the energies' moved an energy of adsorption by up to 0.03 eV (1.5%), a wider cell (where the site was the same) by 0.02 eV (0.8%), and more held layers by 0.02 eV (0.9%), where the percentages are of those energies' mean size. ", "method": "Plane-wave PAW DFT in our DFT code. rev-vdW-DF2 made the structures and vibrations, from starts that learned potentials proposed, and r²SCAN+rVV10, optB88-vdW and RPBE are single points on those structures. optB88-vdW is close kin to rev-vdW-DF2, so their agreement shows little. RPBE has no dispersion, so it binds large fragments too weakly, to the slab and to each other. A star marks what is adsorbed. Energies are electronic, with no zero-point energy unless they say so. PET-MAD ran with D3 dispersion. The slab is Mo64, with its lowest 32 atoms held, in a cell of 1.12 nm² by 22.5 Å, with a dipole correction. Its k-mesh is 2×2 shifted for structures and 3×3 for energies, which are extrapolated from a Gaussian smearing of 0.2 eV. Each energy had a search for lower electronic states. rev-vdW-DF2's also tested for a magnet, and the other methods have spin only where it found one. Each layer is the lowest that was found with every copy whole and touching the slab, and with no atom of the slab over about 1.8 Å from its site. It has to repeat with the cell, so an order that doesn't fit is missed. Copies may not come within bonding distance, of about 1.25 single bonds, except by metal, Si or B atoms, or as bare P. Nothing here tests a layer against breaking up, or against a compound of the film.", "known_errors": ["Against 9 binding energies of H, O and small molecules on Ru, Rh and Ir, derived from measurements, the mean absolute error was 0.33 eV (29% of the mean size) in rev-vdW-DF2, 0.49 (43%) in r²SCAN+rVV10, 0.33 (29%) in optB88-vdW and 0.29 (25%) in RPBE. In rev-vdW-DF2, all of them were too strong. RPBE's error is mostly that of NH₃ and two alkanes, which it binds too weakly or not at all. In rev-vdW-DF2, 7 differences between them of over 0.2 eV (0.61 on average) were 25% off, and 100% had the right sign. So rev-vdW-DF2 missed our pass mark (0.2 eV and 25%, with differences under 50% off and 85% right in sign). Trends between faces are barely tested. No measured case had a halogen, a precursor or a large ligand, or was on Mo or a compound.", "Against the 7 densest layers seen in vacuum on Ru and Rh, the mean absolute error was 0.10 of a layer (17% of the mean size) in rev-vdW-DF2, 0.14 (23%) in r²SCAN+rVV10, 0.10 (17%) in optB88-vdW and 0.08 (14%) in RPBE. Ours end where one more molecule binds by under 30 kT, partly at assumed temperatures, and Cl's and Br's were 56% and 31% too dense in rev-vdW-DF2, though slow sticking may limit the measured ones. Against 2 measured falls of binding with coverage on Ru, the mean absolute error was 0.18 eV (41% of the mean size) in rev-vdW-DF2, 0.15 (34%) in r²SCAN+rVV10, 0.18 (40%) in optB88-vdW and 0.07 (16%) in RPBE. So rev-vdW-DF2 met our pass mark (20% in the layers, and 0.2 eV and 50% in the falls). No measured case was of a large ligand, or on Mo or a compound.", "For 42 random fragments and faces, a search twice as long from another seed differed by 0.010 eV a copy on average over 216 counts (4% of their mean change with coverage), and 0.24 at worst, where no atom of the slab had moved by over 0.8 Å. Where one had, it was 0.037 eV a copy on average over 69 counts (11% of their mean change with coverage), and 0.23 at worst.", "In 54 random cases with no spin in the narrower cells, VASP's r²SCAN+rVV10 gave the changes in a copy's mean energy with coverage within 0.011 eV of this program's on average (2.4% of their mean size), and 0.05 eV at worst."], "search": "At each count the learned potential PET-MAD began 64 to 96 relaxations, of ordered and random arrangements and of changes to the lowest. Another learned potential also ranked the lowest, with short anneals. DFT relaxed up to 4 of each count, and a lower one may exist.", "reaction": "½ H2(g) → H*", "how_to_read": "A further copy's energy is the mean for those added since the row before. Structures have z from the clean slab's highest atom. Only the last listed copy vibrates, with everything else still, and it needn't be a typical one.", "clean_face_in_rev-vdW-DF2": {"sides_Å": [[10.91, 0.0], [-3.64, 10.28]], "repeats_of_its_smallest_cell": 16, "work_function_eV": 4.84, "highest_atoms_Å": "Mo 0.00 0.00 -2.14; Mo -0.91 2.57 -2.14; Mo -1.82 5.14 -2.14; Mo -2.73 7.71 -2.14; Mo 2.73 0.00 -2.14; Mo 1.82 2.57 -2.14; Mo 0.91 5.14 -2.14; Mo 0.00 7.71 -2.14; Mo 5.45 0.00 -2.14; Mo 4.54 2.57 -2.14; Mo 3.64 5.14 -2.14; Mo 2.73 7.71 -2.14; Mo 8.18 0.00 -2.14; Mo 7.27 2.57 -2.14; Mo 6.36 5.14 -2.14; Mo 5.45 7.71 -2.14; Mo 0.91 1.28 0.00; Mo 0.00 3.86 0.00; Mo -0.91 6.43 0.00; Mo -1.82 9.00 0.00; Mo 3.64 1.29 0.00; Mo 2.73 3.86 0.00; Mo 1.82 6.43 0.00; Mo 0.91 9.00 0.00; Mo 6.36 1.29 0.00; Mo 5.45 3.86 0.00; Mo 4.54 6.43 0.00; Mo 3.64 9.00 0.00; Mo 9.09 1.29 0.00; Mo 8.18 3.86 0.00; Mo 7.27 6.43 0.00; Mo 6.36 9.00 0.00"}, "layers": [{"copies": 1, "per_nm²": 0.9, "each_further_copy_eV": {"rev-vdW-DF2": -0.7, "r²SCAN+rVV10": -0.81, "optB88-vdW": -0.67, "RPBE": -0.58, "range": "0.23 eV, 33% of their mean size (0.14 eV without RPBE)", "signs": "agree"}, "in_rev-vdW-DF2": {"copies_by_their_bonds": {"H to 3 Mo": 1}, "bonds_to_the_slab_Å": {"H–Mo": "1.93 to 2.04"}, "mean_bader_charge_e": -0.46, "work_function_eV": 4.84, "largest_move_of_a_slab_atom_Å": 0.04, "the_last_copy's_wavenumbers_cm-1": "753 806 1160", "structure_Å": "H 3.08 -2.17 1.11"}}, {"copies": 3, "per_nm²": 2.7, "each_further_copy_eV": {"rev-vdW-DF2": -0.73, "r²SCAN+rVV10": -0.85, "optB88-vdW": -0.69, "RPBE": -0.61, "range": "0.24 eV, 33% of their mean size (0.16 eV without RPBE)", "signs": "agree"}, "mean_of_all_copies_eV": {"rev-vdW-DF2": -0.72, "r²SCAN+rVV10": -0.84, "optB88-vdW": -0.69, "RPBE": -0.6}, "in_rev-vdW-DF2": {"copies_by_their_bonds": {"H to 3 Mo": 3}, "bonds_to_the_slab_Å": {"H–Mo": "1.93 to 2.04"}, "to_the_nearest_other_copy_Å": "5.45", "mean_bader_charge_e": -0.46, "work_function_eV": 4.84, "largest_move_of_a_slab_atom_Å": 0.05, "the_last_copy's_wavenumbers_cm-1": "785 798 1145", "structure_Å": "H -0.55 8.09 1.11; H 4.90 8.10 1.13; H 6.73 2.96 1.11"}}, {"copies": 6, "per_nm²": 5.3, "each_further_copy_eV": {"rev-vdW-DF2": -0.71, "r²SCAN+rVV10": -0.83, "optB88-vdW": -0.67, "RPBE": -0.58, "range": "0.25 eV, 36% of their mean size (0.16 eV without RPBE)", "signs": "agree"}, "mean_of_all_copies_eV": {"rev-vdW-DF2": -0.72, "r²SCAN+rVV10": -0.83, "optB88-vdW": -0.68, "RPBE": -0.59}, "in_rev-vdW-DF2": {"copies_by_their_bonds": {"H to 3 Mo": 6}, "bonds_to_the_slab_Å": {"H–Mo": "1.92 to 2.05"}, "to_the_nearest_other_copy_Å": "2.72 to 2.76", "mean_bader_charge_e": -0.45, "work_function_eV": 4.86, "largest_move_of_a_slab_atom_Å": 0.06, "the_last_copy's_wavenumbers_cm-1": "754 839 1159", "structure_Å": "H 4.03 2.95 1.11; H 10.36 0.38 1.11; H 3.12 5.51 1.12; H 4.91 0.38 1.13; H 2.19 8.09 1.14; H 7.66 8.06 1.13"}}, {"copies": 9, "per_nm²": 8.0, "each_further_copy_eV": {"rev-vdW-DF2": -0.76, "r²SCAN+rVV10": -0.88, "optB88-vdW": -0.73, "RPBE": -0.64, "range": "0.24 eV, 32% of their mean size (0.15 eV without RPBE)", "signs": "agree"}, "mean_of_all_copies_eV": {"rev-vdW-DF2": -0.73, "r²SCAN+rVV10": -0.85, "optB88-vdW": -0.7, "RPBE": -0.61}, "in_rev-vdW-DF2": {"copies_by_their_bonds": {"H to 3 Mo": 9}, "bonds_to_the_slab_Å": {"H–Mo": "1.90 to 2.04"}, "to_the_nearest_other_copy_Å": "2.73 to 3.14", "mean_bader_charge_e": -0.45, "work_function_eV": 4.79, "largest_move_of_a_slab_atom_Å": 0.1, "the_last_copy's_wavenumbers_cm-1": "824 859 1154", "structure_Å": "H 9.49 2.93 1.13; H 5.87 5.50 1.13; H 7.67 8.07 1.12; H 2.21 8.08 1.12; H 7.68 0.36 1.13; H 3.12 5.51 1.14; H 4.05 2.91 1.13; H 2.22 0.36 1.12; H 0.39 5.51 1.12"}}, {"copies": 12, "per_nm²": 10.7, "each_further_copy_eV": {"rev-vdW-DF2": -0.71, "r²SCAN+rVV10": -0.83, "optB88-vdW": -0.67, "RPBE": -0.57, "range": "0.26 eV, 37% of their mean size (0.16 eV without RPBE)", "signs": "agree"}, "mean_of_all_copies_eV": {"rev-vdW-DF2": -0.73, "r²SCAN+rVV10": -0.84, "optB88-vdW": -0.69, "RPBE": -0.6}, "in_rev-vdW-DF2": {"copies_by_their_bonds": {"H to 3 Mo": 12}, "bonds_to_the_slab_Å": {"H–Mo": "1.91 to 2.05"}, "to_the_nearest_other_copy_Å": "2.72", "mean_bader_charge_e": -0.44, "work_function_eV": 4.84, "largest_move_of_a_slab_atom_Å": 0.09, "the_last_copy's_wavenumbers_cm-1": "805 830 1244", "structure_Å": "H 9.49 2.92 1.14; H 5.87 5.50 1.14; H 7.67 8.06 1.14; H 2.22 8.06 1.14; H 7.68 0.36 1.14; H 3.14 5.49 1.13; H 10.42 0.35 1.13; H 4.96 0.35 1.13; H 4.04 2.92 1.14; H 2.23 0.36 1.14; H 0.41 5.50 1.14; H 8.60 5.49 1.13"}}, {"copies": 16, "per_nm²": 14.3, "each_further_copy_eV": {"rev-vdW-DF2": -0.68, "r²SCAN+rVV10": -0.8, "optB88-vdW": -0.64, "RPBE": -0.55, "range": "0.25 eV, 37% of their mean size (0.16 eV without RPBE)", "signs": "agree"}, "mean_of_all_copies_eV": {"rev-vdW-DF2": -0.72, "r²SCAN+rVV10": -0.83, "optB88-vdW": -0.68, "RPBE": -0.59}, "in_rev-vdW-DF2": {"copies_by_their_bonds": {"H to 3 Mo": 16}, "bonds_to_the_slab_Å": {"H–Mo": "1.91 to 2.02"}, "to_the_nearest_other_copy_Å": "2.73", "mean_bader_charge_e": -0.43, "work_function_eV": 4.85, "largest_move_of_a_slab_atom_Å": 0.08, "the_last_copy's_wavenumbers_cm-1": "824 830 1245", "structure_Å": "H -0.42 2.22 1.14; H -3.14 9.93 1.15; H -2.24 7.36 1.14; H -1.33 4.79 1.15; H 4.13 4.79 1.14; H 5.04 2.22 1.14; H 2.31 9.93 1.14; H 3.22 7.36 1.14; H 7.76 2.22 1.15; H 5.04 9.93 1.15; H 5.95 7.36 1.15; H 6.86 4.79 1.15; H 0.49 7.36 1.14; H 1.40 4.79 1.15; H 2.31 2.22 1.15; H -0.42 9.93 1.14"}}, {"copies": 17, "per_nm²": 15.2, "each_further_copy_eV": {"rev-vdW-DF2": 0.17, "r²SCAN+rVV10": 0.16, "optB88-vdW": 0.21, "RPBE": 0.32, "range": "0.16 eV, 74% of their mean size (0.05 eV without RPBE)", "signs": "agree"}, "mean_of_all_copies_eV": {"rev-vdW-DF2": -0.66, "r²SCAN+rVV10": -0.77, "optB88-vdW": -0.62, "RPBE": -0.53}, "in_rev-vdW-DF2": {"copies_by_their_bonds": {"H to 3 Mo": 15, "H to 2 Mo": 2}, "bonds_to_the_slab_Å": {"H–Mo": "1.87 to 2.08"}, "to_the_nearest_other_copy_Å": "1.91 to 2.73", "mean_bader_charge_e": -0.41, "work_function_eV": 4.88, "largest_move_of_a_slab_atom_Å": 0.18, "the_last_copy_is_bonded": "H to 3 Mo", "the_last_copy's_wavenumbers_cm-1": "791 858 1245", "structure_Å": "H 3.16 5.46 1.10; H 4.87 0.35 1.17; H 2.24 0.37 1.14; H 8.58 5.50 1.14; H 5.88 5.52 1.16; H 2.15 8.02 1.13; H 8.74 -0.40 1.05; H 10.55 0.43 1.08; H -0.51 8.06 1.15; H 9.50 2.94 1.17; H 3.29 10.31 1.44; H 7.66 8.07 1.16; H 11.30 5.49 1.15; H 4.44 7.78 1.41; H 6.78 2.91 1.15; H 1.31 2.94 1.17; H 4.05 2.93 1.15"}}, {"copies": 19, "per_nm²": 16.9, "each_further_copy_eV": {"rev-vdW-DF2": -0.07, "r²SCAN+rVV10": -0.08, "optB88-vdW": -0.05, "RPBE": 0.09, "range": "0.17 eV, of values near zero (0.03 eV without RPBE)", "signs": "differ, but only by RPBE's"}, "mean_of_all_copies_eV": {"rev-vdW-DF2": -0.6, "r²SCAN+rVV10": -0.7, "optB88-vdW": -0.56, "RPBE": -0.47}, "in_rev-vdW-DF2": {"copies_by_their_bonds": {"H to 3 Mo": 12, "H to 2 Mo": 7}, "bonds_to_the_slab_Å": {"H–Mo": "1.86 to 2.13"}, "to_the_nearest_other_copy_Å": "2.02 to 2.61", "mean_bader_charge_e": -0.39, "work_function_eV": 5.0, "largest_move_of_a_slab_atom_Å": 0.16, "the_last_copy_is_bonded": "H to 3 Mo", "the_last_copy's_wavenumbers_cm-1": "814 889 1206", "structure_Å": "H 0.44 5.47 1.12; H 2.05 0.28 1.17; H 3.19 6.42 1.47; H 10.35 0.35 1.15; H 4.17 4.67 1.08; H 5.14 2.18 1.07; H 0.47 10.26 1.45; H 8.60 5.50 1.10; H 7.74 1.17 1.38; H 1.56 7.79 1.46; H 6.85 3.77 1.39; H -0.63 8.02 1.16; H 2.41 9.91 1.04; H 5.94 6.15 1.39; H 7.67 8.07 1.09; H 4.93 8.18 1.12; H 1.16 2.91 1.20; H 3.17 2.50 1.43; H 9.50 2.94 1.13"}}, {"copies": 25, "per_nm²": 22.3, "each_further_copy_eV": {"rev-vdW-DF2": 0.09, "r²SCAN+rVV10": 0.05, "optB88-vdW": 0.14, "RPBE": 0.22, "range": "0.17 eV, 136% of their mean size (0.09 eV without RPBE)", "signs": "agree"}, "mean_of_all_copies_eV": {"rev-vdW-DF2": -0.43, "r²SCAN+rVV10": -0.52, "optB88-vdW": -0.39, "RPBE": -0.3}, "in_rev-vdW-DF2": {"copies_by_their_bonds": {"H to 2 Mo": 16, "H to 3 Mo": 8, "H to 1 Mo": 1}, "bonds_to_the_slab_Å": {"H–Mo": "1.71 to 1.96"}, "to_the_nearest_other_copy_Å": "1.69 to 2.17", "mean_bader_charge_e": -0.33, "work_function_eV": 5.01, "largest_move_of_a_slab_atom_Å": 0.38, "the_last_copy_is_bonded": "H to 2 Mo", "the_last_copy's_wavenumbers_cm-1": "574 972 1351", "structure_Å": "H -1.27 4.20 1.39; H -0.38 2.19 1.05; H 7.64 0.38 1.05; H 9.82 0.19 1.41; H 7.98 5.33 1.41; H 5.07 2.20 1.04; H 1.22 3.49 1.42; H 5.83 5.52 1.05; H 4.91 8.68 1.40; H 2.36 9.30 1.41; H 0.38 5.52 1.04; H 4.23 4.22 1.42; H -3.09 9.32 1.41; H 4.39 0.20 1.39; H -2.19 7.33 1.05; H 2.19 0.37 1.05; H 2.89 2.32 1.42; H 6.54 7.52 1.40; H 2.73 3.86 2.10; H 1.07 7.51 1.39; H 2.57 5.40 1.42; H -0.55 8.70 1.41; H 3.26 7.34 1.05; H 6.73 3.51 1.39; H 8.38 2.38 1.41"}}, {"copies": 26, "per_nm²": 23.2, "each_further_copy_eV": {"rev-vdW-DF2": 0.46, "r²SCAN+rVV10": 0.4, "optB88-vdW": 0.46, "RPBE": 0.7, "range": "0.30 eV, 59% of their mean size (0.06 eV without RPBE)", "signs": "agree"}, "mean_of_all_copies_eV": {"rev-vdW-DF2": -0.4, "r²SCAN+rVV10": -0.48, "optB88-vdW": -0.36, "RPBE": -0.26}, "in_rev-vdW-DF2": {"copies_by_their_bonds": {"H to 2 Mo": 16, "H to 3 Mo": 8, "H to 4 Mo": 2}, "bonds_to_the_slab_Å": {"H–Mo": "1.82 to 1.99"}, "to_the_nearest_other_copy_Å": "1.97 to 2.34", "copies_under_a_slab_atom": 2, "mean_bader_charge_e": -0.35, "work_function_eV": 5.07, "largest_move_of_a_slab_atom_Å": 0.34, "the_last_copy_is_bonded": "H to 2 Mo", "the_last_copy's_wavenumbers_cm-1": "594 988 1362", "structure_Å": "H 4.89 0.98 1.41; H -1.14 7.92 1.54; H 2.37 1.66 1.40; H 2.16 8.06 1.08; H 2.80 10.05 1.35; H 0.56 6.67 1.52; H 7.63 8.10 1.07; H 3.99 2.96 1.07; H 10.34 0.86 1.41; H 6.81 0.08 -0.94; H 0.64 2.71 1.48; H 6.13 2.78 1.54; H 8.52 6.12 1.41; H 7.83 1.52 1.52; H -0.84 4.90 1.35; H 4.28 7.85 1.48; H -0.47 5.23 -0.94; H 3.07 6.00 1.41; H 5.05 9.85 1.07; H 1.41 4.70 1.07; H 9.43 2.92 1.08; H 6.01 6.80 1.40; H 4.78 4.97 1.47; H 6.92 4.79 1.07; H -0.35 9.93 1.07; H -2.49 10.11 1.47"}}], "denser_layers": "The search stopped at our limit of 24 copies a nm². The last rows may lie past any real saturation.", "lower_structures": ["In rev-vdW-DF2, with 25 in the cell, a start in which two copies came within bonding distance ended 0.20 eV a cell lower, so that layer is at best metastable.", "In rev-vdW-DF2, with 26 in the cell, a start in which two copies came within bonding distance ended 0.35 eV a cell lower, so that layer is at best metastable."], "whether_the_methods_agree_on_further_copies": {"margin_eV": 0.05, "on_each_member's_sign": {"agree": 9, "disagree": 1}, "on_each_pair's_order": {"agree": 33, "disagree": 0, "too_close_to_tell": 12}}, "run_times": ["a search for a fragment's layers with the learned potential PET-MAD (90 atoms): 822 s on 16 vCPUs (AMD EPYC).", "anneals by molecular dynamics, and relaxations with a learned potential, and not DFT, 10 runs (65 to 90 atoms): 67 to 121 s each on one shared H100.", "relaxations with a learned potential, and not DFT, 10 runs (65 to 90 atoms): 1 to 2 s each on one shared H100.", "rev-vdW-DF2 relaxation of a slab in our DFT code, 39 runs (64 to 90 atoms): 29 to 126 s each on 16 vCPUs (AMD EPYC).", "rev-vdW-DF2 single point on a slab in our DFT code, with a search for lower electronic states, 12 runs (64 to 90 atoms): 19 to 385 s each on 16 vCPUs (AMD EPYC).", "r²SCAN+rVV10 single point on a slab in our DFT code, with a search for lower electronic states, 11 runs (64 to 90 atoms): 87 to 212 s each on 16 vCPUs (AMD EPYC).", "optB88-vdW single point on a slab in our DFT code, with a search for lower electronic states, 11 runs (64 to 90 atoms): 36 to 54 s each on 16 vCPUs (AMD EPYC).", "RPBE single point on a slab in our DFT code, with a search for lower electronic states, 11 runs (64 to 90 atoms): 26 to 45 s each on 16 vCPUs (AMD EPYC).", "rev-vdW-DF2 force constants of an adsorbate by finite differences in our DFT code, 10 runs (65 to 90 atoms): 50 to 65 s each on 16 vCPUs (AMD EPYC)."]}